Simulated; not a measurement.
{"formula": "Cs2NpO2Br4", "space_group": "C2/m", "property": "Bader charges", "method": {"name": "r²SCAN+U (U = 1 eV on Np), with Bader's analysis of the density", "program": "our DFT code", "known_error": "In our tests on over 100 crystals, our DFT code's and VASP's mean charges of an element differed by 0.01 e in the median, and by about 0.3 e at most, in perchlorates, where our DFT code's match a calculation with all the electrons."}, "notes": ["A Bader charge is not an oxidation state: in a salt it's usually smaller, and in an alloy it also counts how the atoms share the space.", "Our own script averages the atoms' charges, and gives any maximum of the density on a bond between two like atoms of a non-metal or metalloid to those atoms.", "The values leave out spin–orbit coupling.", "The remaining notes are on the crystal's structure and ground state.", "The ground state's moments on neptunium are the spins alone, without the orbital moments that spin–orbit coupling brings. The real moments on neptunium, and their order, may be quite different, or they may vanish.", "With spin–orbit coupling a gap in r²SCAN+U is usually too narrow, so it needn't be nearer the real one than the gap without.", "r²SCAN+U can choose the wrong magnetic order, or give one to a crystal that really has none."], "caution": "The crystal's structure or ground state is in some doubt; see the notes after the results.", "structure": {"cell": {"a": 12.431, "b": 8.078, "c": 6.14, "beta": 101.51}, "sites": [["Cs", "4i", 0.3329, 0, 0.6772], ["Np", "2a", 0, 0, 0], ["O", "4i", 0.1125, 0, 0.2235], ["Br", "8j", 0.1014, 0.253, 0.7952]], "relaxed_in": "r²SCAN+U (U = 1 eV on Np)", "starting_structure": "a calculated one, made by putting other elements into a structure from the Materials Project or the Crystallography Open Database and relaxing it with the learned potential PET-OMat"}, "values": {"mean_charges_e": {"Cs": 0.87, "Np": 2.63, "O": -0.88, "Br": -0.66}, "mean_basin_volumes_Å3": {"Cs": 40.0, "Np": 16.7, "O": 20.3, "Br": 40.9}}, "ground_state": {"method": "r²SCAN+U", "program": "our DFT code", "energy_above_hull_meV_per_atom": 28, "magnetic_order": "ferromagnetic", "kind_of_order_is_decided_in_this_method": false}, "notes_on_the_results": {"notes": ["The remaining notes are on the crystal's structure and ground state.", "One compound that might be among its lowest competing phases, Cs₇Np₃O₆Br₁₂ (structure by analogy, space group I-43d, with 56 atoms in its primitive cell), went uncalculated, so the energy above the hull may be too low.", "Another structure of this formula, one built by analogy with a form of Cs₂UO₂Br₄, in space group P2_1/c, lies 10 meV per atom below the crystal.", "The magnetic order is undecided, since the lowest states are too close to rank with confidence.", "The gap depends on the order: in r²SCAN+U and on the same k-points, another state, with opposed spins and no net moment, has a gap that is 0.07 eV wider."]}, "run_times": {"this_property": ["Our DFT code, r²SCAN+U single point with Bader charges (9 atoms, 192 k-points, spin-polarised): 31 s on 16 vCPUs (Intel Xeon)."]}}